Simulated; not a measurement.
{"formula": "Ce2CoIn8", "space_group": "P4/mmm", "property": "plasma frequency and Fermi velocity", "method": {"name": "r²SCAN", "program": "The DFT code and BoltzTraP2 26.3.1", "known_error": "In our tests on 28 metals, its plasma frequencies missed the measured ones by 13% in the median and were mostly too high, most of all in the magnets Fe and FeSn, at 1.7 and 2.6 times the measured."}, "notes": ["BoltzTraP2 interpolated the bands from 1800 irreducible k-points. The sums over the Fermi surface are at 300 K, without spin–orbit coupling. The plasma frequency is Drude's, unscreened. All electrons are taken to have one mean free path λ, which isn't calculated. Correlations that make electrons heavier are left out.", "These are the figures of the magnetic order that is given, and can change much with that order.", "Where Ce's 4f states lie at the Fermi level, their correlation can make the real velocity and plasma frequency far lower.", "The remaining notes are on the crystal's structure and ground state.", "r²SCAN leaves the 4f electron of trivalent Ce at the Fermi level, which can make an insulator a metal. A partly filled 4f shell has several states in r²SCAN, and a calculation can end in one that is up to 0.1 eV per atom above the lowest.", "r²SCAN can give a metal moments that are too large, or that the real one lacks, and can choose the wrong order."], "values": {"plasma_frequency_eV": 3.02, "rms_fermi_velocity_1e5_m_per_s": 4.13, "resistivity_times_mean_free_path_1e-16_ohm_m2": 24.2, "lowest_plasma_frequency_eV": 2.22, "highest_plasma_frequency_eV": 3.34, "resistivity_times_mean_free_path_along_best_axis_1e-16_ohm_m2": 20.4, "resistivity_times_mean_free_path_along_worst_axis_1e-16_ohm_m2": 39.2}, "structure": {"cell": {"a": 4.657, "c": 12.237}, "sites": [["Ce", "2g", 0, 0, 0.3044], ["Co", "1a", 0, 0, 0], ["In", "2e", 0, 0.5, 0.5], ["In", "2h", 0.5, 0.5, 0.3064], ["In", "4i", 0, 0.5, 0.1174]], "relaxed_in": "r²SCAN", "starting_structure": "a measured one from the Crystallography Open Database"}, "ground_state": {"method": "r²SCAN", "program": "dft", "energy_above_hull_meV_per_atom": 0, "magnetic_order": "antiferromagnetic"}, "notes_on_the_results": {"notes": ["The plasma frequency is 3.34 eV in the ab plane and 2.22 along c, with a root mean square of 3.02. On their own k-mesh, these sums have 0.49 states per eV and atom at the Fermi level.", "The resistivity times λ is 20.4 × 10⁻¹⁶ Ω m² in the ab plane and 39.2 along c, with a harmonic mean of 24.2."]}, "run_times": {"this_property": ["r²SCAN single point with band energies, 15 runs (22 atoms, 192 k-points, spin-polarised): from 79 s (bands at 24 k-points) to 16 min (bands at 351 k-points) on 16 vCPUs, summing to 76 min.", "BoltzTraP2, band interpolation and Boltzmann transport, 6 runs (22 atoms, 28 bands): from 3 s (24 irreducible k-points) to 36 s (1,800 irreducible k-points) on 4 vCPUs, summing to 65 s.", "Together these used 20 vCPU-hours."]}}